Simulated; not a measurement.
{"formula": "ZrTiMoO6", "space_group": "Pc", "property": "phonon spectrum", "method": {"name": "harmonic phonons by finite displacements in r²SCAN+U", "program": "The DFT code for the forces and phonopy 4.13 for the interpolation, with our own scripts for the force constants and sums", "known_error": "In our tests of r²SCAN on magnetic insulators, mostly with a U, the highest optical frequency at Γ, without any longitudinal shift, was typically 1% from the measured one and at worst 35% (17 crystals), and the entropy, which lacks the spins' part, up to 22% too low (4)."}, "notes": ["The force constants are from frozen waves at 8 distinct wavevectors, on a superlattice that is at least 9 Å across.", "The LO–TO splitting is from Born charges and ε∞ found by perturbation theory with PBEsol+U, on the crystal as relaxed in PBEsol+U, with a U of 4.38 eV on Mo, so the longitudinal modes and the highest frequency are less sure than the rest.", "On a superlattice under 10 Å across the displacements may be off by 5% or more, since it has few of the long waves on which they rest.", "The sums over the modes are given whether or not the crystal survives to each temperature, and leave out anharmonicity, thermal expansion and the spins' part.", "An instability between the calculated wavevectors could be missed, as could a weak one to a uniform strain.", "The Debye temperature is that of a Debye spectrum with the same mean frequency, and can lie far from the usual one, which rests on the sound waves.", "The dispersion's lines are in the reciprocal axes of the conventional cell, and run from Γ up to the wave that doubles the primitive cell. A point with * is interpolated, which is least sure for the lowest branches, and can make a real mode imaginary. At ζ = 0 the longitudinal modes have their shift for that direction. On a superlattice under 10 Å across, a low mode with * can be off by half or more, as one was in our test of HfVGe.", "Wavevectors q are in the reciprocal axes of the conventional cell.", "The remaining notes are on the crystal's structure and ground state.", "The gap in r²SCAN+U may be too narrow, but a U on Mo or W can also open a gap in a crystal that is really a metal.", "r²SCAN+U can choose the wrong magnetic order, or give one to a crystal that really has none.", "With a U, an order of the d orbitals can distort a crystal far more than it really does."], "caution": "Some of these results are doubtful; see the notes after them.", "values": {"has_imaginary_modes": false, "highest_frequency_cm-1": 784, "optical_frequencies_at_gamma_cm-1": [85, 86, 112, 121, 130, 140, 192, 194, 205, 216, 243, 253, 260, 262, 262, 266, 282, 289, 293, 293, 315, 324, 325, 336, 336, 359, 362, 374, 381, 399, 410, 412, 425, 449, 451, 464, 465, 480, 501, 504, 511, 516, 522, 547, 590, 590, 676, 695, 714, 731, 784], "frequencies_at_zone_boundary_cm-1": {"q = (0, 0, 1/2)": [61, 61, 73, 73, 127, 127, 150, 150, 156, 156, 199, 199, 214, 214, 225, 225, 258, 258, 283, 283, 291, 291, 307, 307, 331, 331, 365, 365, 376, 376, 396, 396, 421, 421, 434, 434, 448, 448, 471, 471, 505, 505, 513, 513, 533, 533, 589, 589, 682, 682, 704, 704, 767, 767], "q = (1/2, 1/2, 0)": [64, 65, 92, 93, 120, 121, 179, 184, 199, 205, 209, 212, 223, 225, 236, 236, 240, 241, 247, 249, 266, 277, 290, 298, 345, 346, 358, 370, 375, 378, 381, 404, 408, 409, 426, 431, 437, 446, 462, 462, 471, 475, 476, 487, 518, 518, 526, 527, 687, 690, 728, 732, 746, 754], "q = (1/2, 1/2, 1/2)": [66, 66, 85, 85, 102, 102, 135, 135, 184, 184, 208, 208, 239, 239, 251, 251, 268, 268, 276, 276, 292, 292, 301, 301, 336, 336, 348, 348, 360, 360, 373, 373, 397, 397, 433, 433, 446, 446, 459, 459, 477, 477, 484, 484, 522, 522, 528, 528, 701, 701, 712, 712, 757, 757], "q = (0, 1/2, 0)": [104, 105, 126, 129, 138, 144, 156, 156, 168, 171, 176, 189, 213, 226, 236, 241, 252, 260, 273, 276, 286, 291, 300, 312, 326, 331, 342, 353, 366, 372, 375, 382, 416, 417, 425, 429, 464, 465, 480, 490, 504, 506, 507, 528, 548, 552, 554, 558, 676, 695, 698, 699, 765, 776], "q = (1/2, 0, 1/2)": [105, 105, 126, 126, 144, 144, 154, 154, 169, 169, 184, 184, 221, 221, 240, 240, 256, 256, 272, 272, 285, 285, 306, 306, 328, 328, 355, 355, 364, 364, 378, 378, 415, 415, 422, 422, 468, 468, 487, 487, 502, 502, 521, 521, 550, 550, 555, 555, 673, 673, 703, 703, 774, 774], "q = (1/2, 0, 0)": [111, 113, 124, 125, 136, 138, 150, 154, 174, 180, 188, 205, 214, 232, 241, 244, 245, 252, 262, 264, 276, 286, 295, 299, 318, 331, 341, 347, 368, 377, 387, 397, 399, 428, 438, 440, 469, 471, 473, 486, 495, 511, 520, 520, 545, 554, 555, 558, 638, 681, 725, 729, 744, 774], "q = (0, 1/2, 1/2)": [114, 114, 125, 125, 132, 132, 153, 153, 179, 179, 197, 197, 219, 219, 241, 241, 248, 248, 265, 265, 284, 284, 296, 296, 322, 322, 344, 344, 371, 371, 395, 395, 421, 421, 440, 440, 464, 464, 477, 477, 507, 507, 518, 518, 551, 551, 554, 554, 665, 665, 734, 734, 753, 753]}, "dispersion_cm-1": {"(ζ, 0, 0)": {"ζ = 0": [0, 0, 0, 86, 88, 112, 127, 131, 140, 192, 205, 207, 217, 243, 261, 262, 262, 266, 276, 284, 289, 293, 312, 324, 325, 330, 336, 353, 362, 373, 374, 399, 404, 412, 417, 425, 449, 455, 465, 478, 496, 504, 507, 511, 522, 547, 587, 590, 676, 695, 704, 715, 742, 784], "ζ = 1/4*": [72, 90, 106, 108, 125, 137, 143, 144, 162, 183, 183, 190, 214, 220, 241, 246, 253, 266, 274, 279, 290, 292, 301, 310, 314, 321, 348, 363, 370, 378, 387, 400, 410, 410, 419, 430, 460, 460, 473, 477, 497, 500, 513, 513, 530, 544, 576, 585, 654, 695, 712, 721, 743, 781], "ζ = 1/2": [111, 113, 124, 125, 136, 138, 150, 154, 174, 180, 188, 205, 214, 232, 241, 244, 245, 252, 262, 264, 276, 286, 295, 299, 318, 331, 341, 347, 368, 377, 387, 397, 399, 428, 438, 440, 469, 471, 473, 486, 495, 511, 520, 520, 545, 554, 555, 558, 638, 681, 725, 729, 744, 774]}, "(0, ζ, 0)": {"ζ = 0": [0, 0, 0, 85, 89, 112, 121, 130, 152, 194, 199, 216, 227, 243, 253, 262, 262, 265, 282, 289, 290, 293, 315, 324, 324, 330, 336, 358, 359, 362, 381, 382, 409, 410, 417, 426, 451, 453, 464, 480, 490, 501, 505, 516, 522, 545, 590, 590, 675, 695, 714, 731, 739, 784], "ζ = 1/4*": [69, 92, 104, 107, 117, 121, 131, 151, 156, 182, 191, 206, 217, 225, 240, 249, 256, 267, 276, 277, 294, 299, 310, 319, 323, 330, 341, 348, 366, 368, 387, 393, 402, 410, 419, 422, 459, 461, 476, 480, 496, 499, 506, 518, 524, 551, 576, 586, 676, 687, 708, 721, 751, 782], "ζ = 1/2": [104, 105, 126, 129, 138, 144, 156, 156, 168, 171, 176, 189, 213, 226, 236, 241, 252, 260, 273, 276, 286, 291, 300, 312, 326, 331, 342, 353, 366, 372, 375, 382, 416, 417, 425, 429, 464, 465, 480, 490, 504, 506, 507, 528, 548, 552, 554, 558, 676, 695, 698, 699, 765, 776]}, "(0, 0, ζ)": {"ζ = 0": [0, 0, 0, 85, 86, 112, 125, 131, 140, 192, 200, 205, 217, 251, 260, 261, 262, 266, 277, 287, 289, 293, 303, 324, 325, 334, 336, 356, 362, 374, 381, 399, 409, 412, 425, 449, 449, 464, 465, 476, 501, 504, 511, 515, 522, 547, 589, 590, 676, 687, 695, 715, 733, 784], "ζ = 1/4*": [38, 38, 81, 82, 83, 121, 125, 137, 155, 174, 202, 205, 226, 229, 237, 250, 255, 266, 267, 288, 290, 300, 302, 312, 332, 333, 348, 364, 369, 376, 387, 400, 413, 416, 431, 443, 443, 463, 468, 471, 504, 505, 511, 515, 524, 543, 589, 590, 676, 691, 701, 702, 749, 779], "ζ = 1/2": [61, 61, 73, 73, 127, 127, 150, 150, 156, 156, 199, 199, 214, 214, 225, 225, 258, 258, 283, 283, 291, 291, 307, 307, 331, 331, 365, 365, 376, 376, 396, 396, 421, 421, 434, 434, 448, 448, 471, 471, 505, 505, 513, 513, 533, 533, 589, 589, 682, 682, 704, 704, 767, 767]}}, "density_of_states": {"bin_width_cm-1": 40, "percent_of_modes": [0, 1, 6, 7, 7, 7, 9, 8, 6, 8, 8, 7, 8, 5, 2, 0, 2, 4, 3, 2]}, "mean_frequency_cm-1": 366, "mean_frequency_by_element_cm-1": {"Zr": 201, "Ti": 286, "Mo": 232, "O": 430}, "debye_temperature_of_the_mean_frequency_K": 703, "widest_gap_cm-1": 47, "branch_groups": [{"branches": 48, "range_cm-1": [0, 591], "kinetic_energy_percent": {"O": 63, "Mo": 12, "Zr": 12, "Ti": 12}}, {"branches": 6, "range_cm-1": [638, 784], "kinetic_energy_percent": {"O": 94}}], "zero_point_energy_meV_per_atom": 68.1, "vibrational_free_energy_meV_per_atom": {"50 K": 68, "100 K": 67, "200 K": 59, "298 K": 45, "600 K": -36, "1000 K": -199}, "vibrational_entropy_J_per_K_mol_atoms": {"50 K": 0.8, "100 K": 3.6, "200 K": 11.0, "298 K": 17.8, "600 K": 32.7, "1000 K": 44.9}, "isochoric_heat_capacity_J_per_K_mol_atoms": {"50 K": 2.0, "100 K": 6.8, "200 K": 14.8, "298 K": 18.9, "600 K": 23.1, "1000 K": 24.2}, "isochoric_specific_heat_at_298_K_J_per_g_K": 0.515, "mean_on_site_force_constant_N_per_m": {"Zr": 300, "Ti": 283, "Mo": 396, "O": 201}, "rms_displacement_along_one_axis_at_298_K_Å": {"Zr": 0.069, "Ti": 0.068, "Mo": 0.057, "O": 0.075}, "rms_displacement_along_one_axis_at_0_K_Å": {"Zr": 0.035, "Ti": 0.04, "Mo": 0.031, "O": 0.055}, "rms_displacement_by_axis_at_298_K_Å": {"Zr": {"a": 0.072, "b": 0.072, "c": 0.063}, "Ti": {"a": 0.07, "b": 0.07, "c": 0.064}, "Mo": {"a": 0.059, "b": 0.059, "c": 0.056}, "O": {"a": 0.078, "b": 0.078, "c": 0.071}}}, "structure": {"cell": {"a": 4.721, "b": 4.727, "c": 10.459, "beta": 116.15}, "sites": [["Zr", "2a", 0, 0.2488, 0], ["Ti", "2a", 0.3245, 0.2521, 0.3345], ["Mo", "2a", 0.6658, 0.2478, 0.6679], ["O", "2a", 0.0399, 0.0386, 0.8341], ["O", "2a", 0.3046, 0.4444, 0.4929], ["O", "2a", 0.3718, 0.0534, 0.1754], ["O", "2a", 0.6278, 0.4473, 0.8291], ["O", "2a", 0.6852, 0.069, 0.4979], ["O", "2a", 0.979, 0.447, 0.1764]], "relaxed_in": "r²SCAN+U (U = 1.4 eV on Ti and 2.7 eV on Mo)", "starting_structure": "a calculated one from the Alexandria database"}, "ground_state": {"method": "r²SCAN+U", "program": "dft", "energy_above_hull_meV_per_atom": 61, "magnetic_order": "ferromagnetic", "kind_of_order_is_decided_in_this_method": false}, "notes_on_the_results": {"notes": ["The optical frequencies at Γ are without the shift of the longitudinal modes, which takes none above the highest.", "The zone's boundary is listed only where a wave doubles the cell. The softest mode there has 49% of its kinetic energy on Zr, 24% on Mo, 14% on Ti and 13% on O. Zr moves furthest.", "The forces are those of its calculated ferromagnetic order at 0 K.", "Its d or f orbitals are ordered, and how its modes split depends on which of their states the search found.", "The remaining notes are on the crystal's structure and ground state.", "The crystal's relaxation began in space group P4_2nm with 18 atoms in the primitive cell, and didn't keep that symmetry.", "The gap depends on the magnetic order: on the k-points of the final runs in r²SCAN+U, an order with opposed spins at +1.4 meV per Mo has a gap about 0.4 eV wider than the given order's."]}, "run_times": {"this_property": ["r²SCAN+U single point, 246 runs (spin-polarised): from 59 s (36 atoms, 64 k-points) to 7.5 min (72 atoms, 32 k-points) on 16 vCPUs, summing to 14 h.", "PBEsol+U single point, 2 runs (36 atoms, 24 k-points, spin-polarised): 70 to 82 s each on 4 vCPUs (Intel Xeon).", "PBEsol+U single point (18 atoms, 180 k-points, spin-polarised): 31 s on 16 vCPUs (Intel Xeon).", "PBEsol+U search for the lowest filling of the orbitals (36 atoms, 6 k-points, spin-polarised, light settings): 8.7 min on 4 vCPUs (Intel Xeon).", "PBEsol+U relaxation, 2 runs (36 atoms, spin-polarised): 56 s (90 k-points, 2 steps) and 83 s (24 k-points, 11 steps) on 16 vCPUs (Intel Xeon).", "PBEsol+U single point with band energies, 3 runs (18 atoms, 180 k-points, spin-polarised): from 23 s (bands at 24 k-points) to 56 s (bands at 115 k-points) on 16 vCPUs (Intel Xeon), summing to 1.9 min.", "PBEsol+U DFPT permittivity and Born charges with their ground state (18 atoms, 120 k-points, further k-points of its own for the field's response, spin-polarised): 3.7 min on 16 vCPUs (Intel Xeon).", "phonopy, phonon spectrum and thermal properties from given force constants (18 atoms): 13 s on 4 vCPUs (Intel Xeon).", "phonopy, phonon density of states from given force constants (18 atoms): 5 s on 4 vCPUs (Intel Xeon).", "phonopy, phonon dispersion from given force constants (18 atoms): 2 s on 4 vCPUs (Intel Xeon).", "Together these used 223 vCPU-hours."]}}